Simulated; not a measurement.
{"fragment": "CH2OH", "formula": "CH3O", "face": "Ru(0001)", "about": "Part of a network of reactions for the thermal atomic layer deposition of Ru on itself. The slab was cut from the crystal at rev-vdW-DF2's lattice (a = 2.711, c = 4.276 Å), and is 6.4 Å thick, with its lowest 50% of atoms held. In rev-vdW-DF2's tests of this slab with Cl, CO and an adatom, a finer k-mesh than the energies' moved an energy of adsorption by up to 0.01 eV (0.5%), a wider cell (where the site was the same) by 0.01 eV (0.6%), and more held layers by 0.07 eV (3.3%), where the percentages are of those energies' mean size.", "method": "Plane-wave PAW DFT. rev-vdW-DF2 made the structures and vibrations, from starts that learned potentials proposed, and r²SCAN+rVV10, optB88-vdW and RPBE are single points on those structures. optB88-vdW is close kin to rev-vdW-DF2, so their agreement shows little, and RPBE has no dispersion, so it binds large fragments too weakly. A star marks what is adsorbed. Each fragment is alone in its cell on a clean face, where a film that grows is crowded and rough. Energies are electronic, with no zero-point energy unless they say so. The slab is Ru64, with its lowest 32 atoms held, in a cell of 1.02 nm² by 22.5 Å, with a dipole correction. Its k-mesh is 2×2 shifted for structures and 3×3 shifted for energies, which are extrapolated from a Gaussian smearing of 0.2 eV. Each energy had a search for lower electronic states. rev-vdW-DF2's also tested for a magnet, and the other methods have spin only where it found one. Free molecules and solids were relaxed in rev-vdW-DF2 too, in cells and meshes of their own, and each method has one cutoff for them and the slab. Atoms count as bonded within 1.22 times the sum of their covalent radii plus 0.1 Å, and hollows of different stacking aren't told apart. Wavenumbers are with the slab held still, so by the reduced mass the stretch of a bond to one of its atoms is too low, by up to about half where that atom is much the lighter.", "search": "The learned potential PET-MAD relaxed 40 starts, which were made by docking it at random sites. It then tried 16 changes to the lowest. Another learned potential relaxed 96 more starts. DFT relaxed 5 of the proposed structures.", "known_errors": ["Against 9 binding energies of H, O and small molecules on Ru, Rh and Ir, derived from measurements, the mean absolute error was 0.33 eV (29% of the mean size) in rev-vdW-DF2, 0.49 (43%) in r²SCAN+rVV10, 0.33 (29%) in optB88-vdW and 0.29 (25%) in RPBE. In rev-vdW-DF2, all of them were too strong. RPBE's error is mostly that of NH₃ and two alkanes, which it binds too weakly or not at all. In rev-vdW-DF2, 7 differences between them of over 0.2 eV (0.61 on average) were 25% off, and 100% had the right sign. So rev-vdW-DF2 missed our pass mark (0.2 eV and 25%, with differences under 50% off and 85% right in sign). Trends between faces are barely tested. No measured case had a halogen, a precursor or a large ligand, or was on Mo or a compound.", "A random 75 early fragments were searched again, about three times as hard and from another seed. In rev-vdW-DF2 that found a state over 0.1 eV lower (3% of a mean formation energy) in 6 of them, by at most 0.8 eV. The larger ones among them had had about 50 to 65 starts on PET-MAD, where later ones have 112."], "formation_energy_eV": {"reaction": "CH4(g) + H2O(g) → CH2OH* + 1.5 H2(g)", "rev-vdW-DF2": 0.78, "r²SCAN+rVV10": 0.74, "optB88-vdW": 0.83, "RPBE": 1.71, "range": "0.97 eV, 96% of their mean size (0.09 eV without RPBE)", "signs": "agree"}, "in_rev-vdW-DF2": {"bonded": "C to 2 Ru; H to 1 Ru; O to 1 Ru", "bonds_to_the_slab_Å": {"C1–Ru(s)": [2.15, 2.38], "H3–Ru(s)": [2.01], "O4–Ru(s)": [2.24]}, "own_bonds_Å": {"C1–H2": 1.1, "C1–H3": 1.15, "C1–O4": 1.48, "O4–H5": 0.98}, "bader_charge_e": -0.26, "bader_charges_e": {"C1": 0.12, "H2": 0.07, "H3": 0.01, "O4": -1.01, "H5": 0.56}, "work_function_eV": {"clean": 5.3, "with_it": 4.78}, "d_band_centre_of_the_bonded_atoms_when_clean_eV": -1.46, "largest_move_of_a_slab_atom_Å": 0.09, "wavenumbers_cm-1": "137 166 250 305 440 507 585 813 1018 1182 1220 1379 2458 2947 3515", "poses_and_their_eV_above_it_on_the_structures_mesh": [["C to 2 Ru; H to 1 Ru; O to 1 Ru", 0.0], ["C to 2 Ru; O to 1 Ru", 0.04], ["C to 1 Ru; O to 1 Ru", 0.09], ["C to 2 Ru; H to 1 Ru", 0.4]], "structure_Å": "C1 0.00 0.00 1.84; H2 -0.52 0.56 2.64; H3 1.09 0.33 1.99; O4 0.05 -1.44 2.17; H5 -0.86 -1.72 2.41; Ru(s) -1.15 0.37 0.07; Ru(s) 1.49 0.40 0.02; Ru(s) 0.14 -2.00 0.00"}, "run_times": ["a search for a fragment's poses with the learned potential PET-MAD (69 atoms): 109 s on 16 vCPUs (AMD EPYC).", "relaxations with a learned potential, and not DFT (69 atoms): 8 s on one shared H100.", "rev-vdW-DF2 relaxation of a slab, 6 runs (64 to 69 atoms): 29 to 179 s each on 16 vCPUs (AMD EPYC).", "rev-vdW-DF2 single point on a slab, with a search for lower electronic states, 4 runs (64 to 69 atoms): 16 to 310 s each on 16 vCPUs (AMD EPYC).", "r²SCAN+rVV10 single point on a slab, with a search for lower electronic states, 2 runs (64 to 69 atoms): 118 to 130 s each on 16 vCPUs (AMD EPYC).", "optB88-vdW single point on a slab, with a search for lower electronic states, 2 runs (64 to 69 atoms): 32 to 38 s each on 16 vCPUs (AMD EPYC).", "RPBE single point on a slab, with a search for lower electronic states, 2 runs (64 to 69 atoms): 24 to 28 s each on 16 vCPUs (AMD EPYC).", "rev-vdW-DF2 force constants of an adsorbate by finite differences in the DFT code (69 atoms): 323 s on 16 vCPUs (AMD EPYC)."]}